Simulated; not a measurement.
{"series": "decomposition of an adsorbed fragment, as the crystal changes (reaction: PH₂* → PH* + H*; face: (001)-2×1; cover of the other sites: none; site: the two atoms of one dimer; other atom's group: H; strain: strained by +1.5% in its plane)", "what_changes": "the crystal", "about": "These values are gathered from the members' own records, and the series may have further members that aren't given here. A pair of members is compared in the methods that have both. The methods disagree on it if two put it in opposite orders, each by more than any stated margin, and it's otherwise too close to tell if one is within that margin. Signs are counted likewise. A percentage is null where the mean size is within the margin. Agreement between methods doesn't show that they're right.", "quantities": [{"quantity": "the barrier from the lowest earlier minimum on the surface to the saddle, in eV", "methods_and_checks": ["Plane-wave PAW DFT on slabs in the DFT code, with no zero-point terms. A learned potential proposed the structures, r²SCAN+rVV10 converged them, and any other method is a single point on those. This sort of step missed our check against measurements. Against a barrier that we estimated from the measured lifetime of SiH₃ on Si(001) and an assumed prefactor, with zero-point terms added and the lowest of our mechanisms, r²SCAN+rVV10 was 0.34 eV too low (36% of its size). On the same structures the error was 0.34 eV (37%) in HSE06-D3(BJ), 0.53 eV (56%) in rev-vdW-DF2, 0.40 eV (43%) in RPBE. RPBE has no dispersion term, so can put a state that dispersion binds, as it does a large adsorbed molecule, far too high. The methods' agreement is therefore also counted without it."], "members": [{"member": "Ge, at the two atoms of one dimer (Ge–PH₂ and Ge–H)", "note": "Its own record lists a doubt. In one of its states a bare dimer is flat, and the methods disagree on what that costs.", "r²SCAN+rVV10": 1.22, "HSE06-D3(BJ)": 1.4, "rev-vdW-DF2": 1.36, "RPBE": 1.41}, {"member": "Si, at the two atoms of one dimer (Si–PH₂ and Si–H)", "note": "Its own record lists a doubt. In one of its states a bare dimer is flat, and the methods disagree on what that costs.", "r²SCAN+rVV10": 0.85, "HSE06-D3(BJ)": 1.01, "rev-vdW-DF2": 0.97, "RPBE": 1.04}], "agreement": {"margin": 0.03, "all methods but RPBE": {"on_each_member's_sign": {"agree": 2, "disagree": 0}, "on_each_pair's_order": {"agree": 1, "disagree": 0}}, "all methods": {"on_each_member's_sign": {"agree": 2, "disagree": 0}, "on_each_pair's_order": {"agree": 1, "disagree": 0}}, "HSE06-D3(BJ) against r²SCAN+rVV10": {"on_each_member's_sign": {"agree": 2, "disagree": 0}, "on_each_pair's_order": {"agree": 1, "disagree": 0}, "mean_difference": 0.17, "mean_absolute_difference_as_percent_of_the_mean_size": 16.4, "mean_absolute_difference_in_changes_between_members_as_percent_of_their_mean_size": 5.4}, "rev-vdW-DF2 against r²SCAN+rVV10": {"on_each_member's_sign": {"agree": 2, "disagree": 0}, "on_each_pair's_order": {"agree": 1, "disagree": 0}, "mean_difference": 0.13, "mean_absolute_difference_as_percent_of_the_mean_size": 12.6, "mean_absolute_difference_in_changes_between_members_as_percent_of_their_mean_size": 5.4}, "RPBE against r²SCAN+rVV10": {"on_each_member's_sign": {"agree": 2, "disagree": 0}, "on_each_pair's_order": {"agree": 1, "disagree": 0}, "mean_difference": 0.19, "mean_absolute_difference_as_percent_of_the_mean_size": 18.4, "mean_absolute_difference_in_changes_between_members_as_percent_of_their_mean_size": 0.0}}}, {"quantity": "the largest rise on the whole way from the reactants to the products, any desorption included, in eV", "methods_and_checks": ["Plane-wave PAW DFT on slabs in the DFT code, with no zero-point terms. A learned potential proposed the structures, r²SCAN+rVV10 converged them, and any other method is a single point on those. This sort of step missed our check against measurements. Against a barrier that we estimated from the measured lifetime of SiH₃ on Si(001) and an assumed prefactor, with zero-point terms added and the lowest of our mechanisms, r²SCAN+rVV10 was 0.34 eV too low (36% of its size). On the same structures the error was 0.34 eV (37%) in HSE06-D3(BJ), 0.53 eV (56%) in rev-vdW-DF2, 0.40 eV (43%) in RPBE. RPBE has no dispersion term, so can put a state that dispersion binds, as it does a large adsorbed molecule, far too high. The methods' agreement is therefore also counted without it."], "members": [{"member": "Ge, at the two atoms of one dimer (Ge–PH₂ and Ge–H)", "note": "Its own record lists a doubt. In one of its states a bare dimer is flat, and the methods disagree on what that costs.", "r²SCAN+rVV10": 1.22, "HSE06-D3(BJ)": 1.4, "rev-vdW-DF2": 1.36, "RPBE": 1.41}, {"member": "Si, at the two atoms of one dimer (Si–PH₂ and Si–H)", "note": "Its own record lists a doubt. In one of its states a bare dimer is flat, and the methods disagree on what that costs.", "r²SCAN+rVV10": 0.85, "HSE06-D3(BJ)": 1.01, "rev-vdW-DF2": 0.97, "RPBE": 1.04}], "agreement": {"margin": 0.03, "all methods but RPBE": {"on_each_member's_sign": {"agree": 2, "disagree": 0}, "on_each_pair's_order": {"agree": 1, "disagree": 0}}, "all methods": {"on_each_member's_sign": {"agree": 2, "disagree": 0}, "on_each_pair's_order": {"agree": 1, "disagree": 0}}, "HSE06-D3(BJ) against r²SCAN+rVV10": {"on_each_member's_sign": {"agree": 2, "disagree": 0}, "on_each_pair's_order": {"agree": 1, "disagree": 0}, "mean_difference": 0.17, "mean_absolute_difference_as_percent_of_the_mean_size": 16.4, "mean_absolute_difference_in_changes_between_members_as_percent_of_their_mean_size": 5.4}, "rev-vdW-DF2 against r²SCAN+rVV10": {"on_each_member's_sign": {"agree": 2, "disagree": 0}, "on_each_pair's_order": {"agree": 1, "disagree": 0}, "mean_difference": 0.13, "mean_absolute_difference_as_percent_of_the_mean_size": 12.6, "mean_absolute_difference_in_changes_between_members_as_percent_of_their_mean_size": 5.4}, "RPBE against r²SCAN+rVV10": {"on_each_member's_sign": {"agree": 2, "disagree": 0}, "on_each_pair's_order": {"agree": 1, "disagree": 0}, "mean_difference": 0.19, "mean_absolute_difference_as_percent_of_the_mean_size": 18.4, "mean_absolute_difference_in_changes_between_members_as_percent_of_their_mean_size": 0.0}}}, {"quantity": "the reaction energy, in eV", "methods_and_checks": ["Plane-wave PAW DFT on slabs in the DFT code, with no zero-point terms. A learned potential proposed the structures, r²SCAN+rVV10 converged them, and any other method is a single point on those. This sort of step missed our check against measurements. Against a barrier that we estimated from the measured lifetime of SiH₃ on Si(001) and an assumed prefactor, with zero-point terms added and the lowest of our mechanisms, r²SCAN+rVV10 was 0.34 eV too low (36% of its size). On the same structures the error was 0.34 eV (37%) in HSE06-D3(BJ), 0.53 eV (56%) in rev-vdW-DF2, 0.40 eV (43%) in RPBE. RPBE has no dispersion term, so can put a state that dispersion binds, as it does a large adsorbed molecule, far too high. The methods' agreement is therefore also counted without it."], "members": [{"member": "Ge, at the two atoms of one dimer (Ge–PH₂ and Ge–H)", "note": "Its own record lists a doubt. In one of its states a bare dimer is flat, and the methods disagree on what that costs.", "r²SCAN+rVV10": -0.02, "HSE06-D3(BJ)": 0.01, "rev-vdW-DF2": 0.04, "RPBE": 0.18}, {"member": "Si, at the two atoms of one dimer (Si–PH₂ and Si–H)", "note": "Its own record lists a doubt. In one of its states a bare dimer is flat, and the methods disagree on what that costs.", "r²SCAN+rVV10": -0.63, "HSE06-D3(BJ)": -0.54, "rev-vdW-DF2": -0.52, "RPBE": -0.42}], "agreement": {"margin": 0.03, "all methods but RPBE": {"on_each_member's_sign": {"agree": 1, "disagree": 0, "too_close_to_tell": 1}, "on_each_pair's_order": {"agree": 1, "disagree": 0}}, "all methods": {"on_each_member's_sign": {"agree": 1, "disagree": 0, "too_close_to_tell": 1}, "on_each_pair's_order": {"agree": 1, "disagree": 0}}, "HSE06-D3(BJ) against r²SCAN+rVV10": {"on_each_member's_sign": {"agree": 1, "disagree": 0, "too_close_to_tell": 1}, "on_each_pair's_order": {"agree": 1, "disagree": 0}, "mean_difference": 0.06, "mean_absolute_difference_as_percent_of_the_mean_size": 18.5, "mean_absolute_difference_in_changes_between_members_as_percent_of_their_mean_size": 9.8}, "rev-vdW-DF2 against r²SCAN+rVV10": {"on_each_member's_sign": {"agree": 1, "disagree": 0, "too_close_to_tell": 1}, "on_each_pair's_order": {"agree": 1, "disagree": 0}, "mean_difference": 0.085, "mean_absolute_difference_as_percent_of_the_mean_size": 26.2, "mean_absolute_difference_in_changes_between_members_as_percent_of_their_mean_size": 8.2}, "RPBE against r²SCAN+rVV10": {"on_each_member's_sign": {"agree": 1, "disagree": 0, "too_close_to_tell": 1}, "on_each_pair's_order": {"agree": 1, "disagree": 0}, "mean_difference": 0.205, "mean_absolute_difference_as_percent_of_the_mean_size": 63.1, "mean_absolute_difference_in_changes_between_members_as_percent_of_their_mean_size": 1.6}}}]}